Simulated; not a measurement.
{"formula": "La(SO4)Cl", "space_group": "P2_1/c", "property": "orbital make-up of the electronic states", "method": {"name": "r²SCAN, with Löwdin's projections of the states", "program": "our DFT code", "known_error": "In our tests on 61 crystals, our DFT code and VASP agreed within 0.05 eV on a centre and 1 point on a share nine times in ten, but another choice of orbitals often changes a share by 10 to 60% of itself, and typically moves a centre by 0.1 eV, or by 0.3 for an early metal's d and 0.7 for a metal's p."}, "notes": ["Our DFT code projects the states on free atoms' orbitals, made orthogonal by Löwdin's method, and our own script averages over energy, so counts and shares are approximate.", "A shell's centre is the mean energy of the middle 80% of its filled states, over all its element's atoms, and its marks are the means around their 10% and 90% points. Its count includes its share of the bonds, so a formally empty shell has one too.", "What a shell has below the lowest energy that is counted, as in the 2s bands of N, O and F, is left out, so its count can be short.", "Energies are from the valence-band top, and states are counted down to −12 eV. A shell may have gaps between its marks, so its centre is a mean and needn't be a level. Weight in a distant band can pull a mark far out, and the centre too.", "The shares of the highest filled and the lowest empty state are means over any states that are degenerate with them. Those within 0.3 eV can differ, since a flatter band nearby can outweigh that state.", "The rest of the states lies in shells that aren't named, such as most elements' outer s, or in no orbital, as between the atoms. Most metals' empty p shells aren't projected on, so their neighbours' counts and shares take in part of that weight.", "The d shell of La is wide enough to take in part of the neighbours' states, so its weight in the filled states can be too high.", "The f shell of La is empty in the free atom, so its count is mixed in from other states, and its weight in the filled states depends much on the projection.", "r²SCAN puts the empty f levels of La too low, so their share of the lowest empty states can be too high.", "The remaining notes are on the crystal's structure and ground state.", "The gap in r²SCAN is typically 20 to 30% too narrow, by our tests."], "values": {"filled_shells": {"La 5d": {"electrons_per_atom": 1.1, "centre_eV": -3.18, "lower_mark_eV": -7.2, "upper_mark_eV": -1.0}, "La 4f": {"electrons_per_atom": 0.2, "centre_eV": -1.87, "lower_mark_eV": -5.9, "upper_mark_eV": -0.4}, "S 3p": {"electrons_per_atom": 1.2, "centre_eV": -6.24, "lower_mark_eV": -6.6, "upper_mark_eV": -4.3}, "Cl 3p": {"electrons_per_atom": 5.4, "centre_eV": -1.16, "lower_mark_eV": -2.1, "upper_mark_eV": -0.3}, "O 2p": {"electrons_per_atom": 4.8, "centre_eV": -2.86, "lower_mark_eV": -6.6, "upper_mark_eV": -0.5}}, "shares_within_0.3_eV_of_the_valence_band_top_percent": {"O 2p": 66, "Cl 3p": 31, "La 5d": 1, "La 4f": 1, "the rest": 1}, "shares_within_0.3_eV_of_the_conduction_band_bottom_percent": {"La 4f": 97, "La 5d": 1, "O 2p": 1, "the rest": 1}, "shares_of_the_highest_filled_state_percent": {"Cl 3p": 83, "O 2p": 14, "La 4f": 1, "La 5d": 1, "the rest": 1}, "shares_of_the_lowest_empty_state_percent": {"La 4f": 97, "La 5d": 2, "the rest": 1}}, "structure": {"cell": {"a": 6.779, "b": 8.196, "c": 8.654, "beta": 114.05}, "sites": [["La", "4e", 0.1185, 0.1939, 0.2284], ["S", "4e", 0.2763, 0.5823, 0.0647], ["Cl", "4e", 0.231, 0.0348, 0.9709], ["O", "4e", 0.1312, 0.6826, 0.1156], ["O", "4e", 0.1763, 0.5854, 0.8739], ["O", "4e", 0.2841, 0.089, 0.6175], ["O", "4e", 0.4921, 0.6529, 0.1274]], "relaxed_in": "r²SCAN", "starting_structure": "a calculated one from the Materials Project"}, "ground_state": {"method": "r²SCAN", "program": "our DFT code", "energy_above_hull_meV_per_atom": 0, "magnetic_order": "none"}, "run_times": {"this_property": ["Our DFT code, r²SCAN single point with density of states (28 atoms, 48 k-points, 441-point k-mesh for the density of states): 44 s on 16 vCPUs (AMD EPYC)."]}}